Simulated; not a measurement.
{"formula": "Sr2Cu2ZnO2S2", "space_group": "I4/mmm", "property": "Seebeck coefficient against doping and temperature", "of": {"carriers": "electrons"}, "method": {"name": "Boltzmann equation at a constant relaxation time, on HSE06's bands with spin–orbit coupling, as our own script fitted them to its levels and r²SCAN's", "program": "The DFT code and BoltzTraP2 26.3.1", "known_error": "In our only tests with gaps over 1 eV in r²SCAN, on three oxides and TiCoSb, whose gaps reach 2.2 eV, it fell short of all 14 measured coefficients, typically by a third. Our checks add no k-points between the lines that a note describes, so a value can occasionally be off by several times what they show, above all where many bands cross near an edge, as in a supercell."}, "notes": ["Each mass is that of one parabolic band with as many electrons and the same conductivity or Seebeck coefficient.", "The values without an axis are for grains of all orientations side by side.", "While one sign of carrier conducts, the coefficient depends on how the relaxation time changes with energy, and not on its length. The second set of values has scattering in proportion to the density of states, which in doped crystals missed measurements by more, nearly always falling short, and sometimes had the wrong sign.", "The highest power factor is sought among the dopings of 10¹⁷ to 10²¹ per cm³ that give the coefficient the carriers' own sign, and leave the Fermi level within 0.5 eV of the gap.", "Doping only moves the Fermi level in the static crystal's bands, which is crude at 10²¹ per cm³. Phonon drag and polarons are left out, and whether the crystal can be so doped or so heated isn't calculated.", "The remaining notes are on the crystal's structure and ground state.", "r²SCAN puts Cu's and Ag's filled d levels too high, so such a compound's gap is typically 0.6 to 1.1 eV too narrow, and can close."], "caution": "Some of these results are doubtful; see the notes after them.", "structure": {"cell": {"a": 3.99, "c": 17.769}, "sites": [["Sr", "4e", 0, 0, 0.4081], ["Cu", "4d", 0, 0.5, 0.25], ["Zn", "2a", 0, 0, 0], ["O", "4c", 0, 0.5, 0], ["S", "4e", 0, 0, 0.1737]], "relaxed_in": "r²SCAN", "starting_structure": "a calculated one from the Materials Project"}, "values": {"net_doping_per_cm3": [1e+18, 1e+19, 1e+20, 1e+21], "seebeck_coefficient_microvolt_per_K": {"300 K": [-308, -133, -35, null], "600 K": [-400, -211, -70, null], "900 K": [-455, -262, -101, null]}, "seebeck_coefficient_with_scattering_by_density_of_states_microvolt_per_K": {"300 K": [-261, -94, -17, null], "600 K": [-348, -163, -36, null], "900 K": [-400, -209, -56, null]}, "seebeck_coefficient_by_axis_microvolt_per_K": {"a": {"300 K": [-308, -133, -36, null], "600 K": [-400, -211, -70, null], "900 K": [-456, -262, -101, null]}, "c": {"300 K": [-308, -132, -35, null], "600 K": [-400, -210, -69, null], "900 K": [-454, -261, -100, null]}}, "conductivity_over_relaxation_time_1e18_per_ohm_m_s": {"300 K": [0.12, 1.1, 9.5, null], "600 K": [0.11, 1.1, 9.3, null], "900 K": [0.1, 1.0, 9.1, null]}, "conductivity_over_relaxation_time_by_axis_1e18_per_ohm_m_s": {"a": {"300 K": [0.11, 1.1, 9.2, null], "600 K": [0.11, 1.0, 9.1, null], "900 K": [0.1, 0.99, 8.8, null]}, "c": {"300 K": [0.12, 1.2, 10, null], "600 K": [0.12, 1.1, 9.9, null], "900 K": [0.11, 1.1, 9.6, null]}}, "fermi_level_above_the_conduction_band_bottom_eV": {"300 K": [-0.02, 0.06, 0.3, null], "600 K": [-0.11, 0.03, 0.29, null], "900 K": [-0.22, -0.02, 0.27, null]}, "conductivity_mass_in_electron_masses": {"300 K": [0.24, 0.25, 0.3, null], "600 K": [0.26, 0.26, 0.3, null], "900 K": [0.27, 0.28, 0.31, null]}, "seebeck_mass_in_electron_masses": {"300 K": [0.23, 0.24, 0.26, null], "600 K": [0.24, 0.24, 0.26, null], "900 K": [0.25, 0.25, 0.26, null]}, "highest_power_factor_over_relaxation_time_1e10_W_per_m_K2_s": {"300 K": 2.0, "600 K": 5.5, "900 K": 9.7}, "doping_at_that_power_factor_per_cm3": {"300 K": 1e+19, "600 K": 3e+19, "900 K": 5e+19}, "seebeck_coefficient_at_that_power_factor_microvolt_per_K": {"300 K": -128, "600 K": -134, "900 K": -139}, "gap_of_these_bands_eV": 2.29}, "ground_state": {"method": "r²SCAN", "program": "dft", "energy_above_hull_meV_per_atom": 76, "magnetic_order": "none"}, "notes_on_the_results": {"notes": ["The bands are r²SCAN's, corrected by a fit to HSE06's own levels at 51 k-points. Near the edges the fit misses a point that is left out of it by about 4 meV, on average.", "The bands have a gap of 2.29 eV, against a gap of 1.28 eV in r²SCAN with spin–orbit coupling.", "Within 0.3 eV of their bottom, the conduction bands have minima at Γ (one valley).", "The sums count the calculated bands' states within 1.2 eV of the band edges, with BoltzTraP2's limit on the Fermi function's argument (fd._FD_XMAX) set to 60. For the second set, our script finds the mean squared velocity at each energy in bins of 0.005 meV, on up to eight randomly shifted k-meshes.", "BoltzTraP2 interpolated the bands from 359 k-points that symmetry leaves distinct, and misses further points near the edges by about 1 meV. The crystal's lattice planes lie up to 8.9 Å apart, so each k-point near a band edge was put on a line of 16 across the zone, at right angles to those planes. As a check, the sums were repeated with lines of half as many, and with a Fourier series that is smoother from one line to the next, each time with other random shifts. That changes the given tables of Seebeck coefficients and conductivities by 3% or less, with a coefficient's size taken as at least 86 μV/K and at most 500.", "A null Seebeck coefficient at one doping is where the Fermi level would lie over 0.5 eV beyond the gap, which wasn't calculated."]}, "run_times": {"this_property": ["r²SCAN+SOC single point with band energies, 6 runs (9 atoms, 64 k-points): from 10 s (bands at 25 k-points) to 36 s (bands at 99 k-points) on 16 vCPUs, summing to 2.1 min.", "r²SCAN+SOC single point with band energies (9 atoms, 64 k-points, bands at 6 k-points): 18 s on 4 vCPUs (AMD EPYC).", "Gaussian-process model of a hybrid's correction to the bands, 3 runs: 2 s each on 4 vCPUs (AMD EPYC), summing to 6 s.", "HSE06+SOC single point with band energies, 2 runs (9 atoms, 25 k-points, light settings): 65 s (bands at 20 k-points) and 93 s (bands at 25 k-points) on 16 vCPUs (AMD EPYC).", "BoltzTraP2, band interpolation and Boltzmann transport, 3 runs (9 atoms, 7 bands): from 25 s to 30 s (both of those: 359 irreducible k-points) on 4 vCPUs (AMD EPYC), summing to 82 s.", "BoltzTraP2, band interpolation and search for valleys (9 atoms, 7 bands, 167 irreducible k-points): 6 s on 4 vCPUs (AMD EPYC).", "Together these used 83 vCPU-minutes."]}}